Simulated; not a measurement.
{"defect": "As in place of Ga (an antisite)", "place": "0.7 Å into the Al₀.₂₅Ga₀.₇₅As from interface 1, the (001) interface of GaAs under Al₀.₂₅Ga₀.₇₅As", "stack": "Al₀.₂₅Ga₀.₇₅As on GaAs(001)", "series": ["As on the Ga site of Al₀.₂₅Ga₀.₇₅As in a stack of Al₀.₂₅Ga₀.₇₅As on GaAs(001), by its depth at interface 1, the (001) interface of GaAs under Al₀.₂₅Ga₀.₇₅As"], "model": "The clean cell has 192 atoms and is 11.3 × 11.3 Å in the plane. It repeats 18 Å of GaAs and 16 Å of Al₀.₂₅Ga₀.₇₅As, with no vacuum. The cell is a coherent (001) superlattice of 18 Å of GaAs and 16 Å of Al₀.₂₅Ga₀.₇₅As, with GaAs's r²SCAN lattice constant in the plane (a = 5.668 Å). An alloy is ordered, so that each site's four neighbours have their sublattice's mean composition, and its band edges differ somewhat from a random one's. The alloy's cation planes are in turn pure Ga and half Al, so its nearest Al lies 3.5 Å from interface 1 and 0.7 Å from interface 2. It was built from the ideal lattices, and r²SCAN relaxed its atoms and its period.", "method": "Plane-wave PAW DFT in our DFT code, with waves that fade out about a cutoff of 510 eV and end at 561, the one k-point (¼, ¼, ¼) and 0.01 eV of Gaussian smearing. The meta-GGA r²SCAN and the screened hybrid HSE06 each relaxed all the atoms, at a fixed lattice. The learned potential PET-MAD, which knows no charge, relaxed 46 starts near this site and proposed 16 forms. Rough neutral single points, and then the relaxed states' orbitals, suggested which charges could be stable with the Fermi level between about -0.2 and 1.5 eV on HSE06's scale below. No charge past ±4 was tried, nor past ±2 in a cell that differs from the clean one only by an O atom or an added H. r²SCAN relaxed the likeliest forms, and some that were built by rule, with the charge +2, +1, 0, −1 or −2. In each charge that it held, it also relaxed any new form among the lowest two that another learned potential found from those forms and 32 or more distortions. That search had two rounds, whose starts and forms are counted together, repeats included. The second had more and other distortions, and handed up to twice as many forms to r²SCAN. HSE06 relaxed the lowest of them and further starts, with the charge +2, +1, 0, −1 or −2. Each charge's lowest state was then solved again, in every functional, with a free spin and a search for lower electronic states. A charge counts only if it stays at the defect. Its periodic images are removed by this study's own solution of Komsa and Pasquarello's model, with a Gaussian charge and a fitted dipole between layers of calculated permittivity, lined up at the far atoms. As a check, HSE06 relaxed each state again in a cell of twice the area, without that search. A layer's band edges are calculated apart, in the same functional on a k-mesh, and lined up by the potential at its inner atoms. They are the bulk material's, and lack a thin layer's confinement, though a monolayer's are those of the lone sheet. A crystal's have r²SCAN's shift from spin–orbit coupling, which nothing else has, and a glass's lie in the tails of its bands. No energy has vibrations or temperature.", "known_errors": "Against 10 measured levels of dangling bonds at Si and SiC under SiO₂, HSE06 was 0.58 eV off on average (28% of the gap). That failed our check, as it did no better between like cases than predicting no change. On Si its +1/0 levels were on average 0.31 eV too low (28%), and its 0/−1 levels 0.13 eV too high (12%). On SiC those of a C adatom over a second-layer C, which may not be the measured centre, were 2.01 eV too high (62%). Against 46 measured levels of main-group defects in bulk crystals, placed in the middle of such stacks' channels, HSE06 gave a value for 43, and was 0.13 eV off on average (7% of the gap). That missed our marks, but beat predicting no change between like cases. Against 24 measured levels of transition metals placed likewise, HSE06 was 0.18 eV off on average (13% of the gap). That passed our check. Against 7 measured valence offsets of heterojunctions, HSE06 was 0.12 eV off on average (23% of their size). That missed our marks, but beat predicting no change between like cases. HSE06's isotropic hyperfine couplings were a median of 22% from 9 measured ones. That missed our marks, but beat predicting no change between like cases. A 4×4 k-mesh moved r²SCAN's formation energies of seven defects by up to 0.03 eV (about 1%) in a stack on Si that is 12 Å wide, and a Si vacancy's by 0.18 eV (about 5%) in one of 11 Å. The search for forms had one round unless the method says two, and it can miss a lower one, above all in a glass. After one round, a harder search put some charge over 0.1 eV lower in r²SCAN in 18 of 70 random defects, by 0.55 eV on average (19% of those formation energies) and up to 1.3. After two, a third round did so in 8 of 50 others, by 0.47 eV on average (23% of those formation energies) and up to 1.0. A state with fewer than two unpaired electrons had our DFT code's light search for lower electronic states, and its standard one lowered none of 180 such states. In 139 defects, VASP's r²SCAN levels on the same structures differed by 0.02 eV on average (0.8% of the first layer's HSE06 gap).", "notes": ["At a level outside the gap of GaAs, one of the two charges would in time give its carrier to those bands. It stays at the defect here, since this thin cell's gap is wider or its own atoms hold it."], "conventions": "Edges, levels and orbitals count from each functional's own valence edge of GaAs, where that layer comes nearest to the defect. A formation energy has the Fermi level there, and exchanges atoms with grey As and α-Ga. A solid element has its r²SCAN structure, with rVV10 for As, a dense k-mesh, and no spin unless it's Cr, Mn, Fe, Co or Ni. A hybrid's energy for a metal is a doubtful zero, as the program often warned there of an unstable state, and its search lowered Co and Ni by 0.1 to 0.3 eV an atom. Atoms keep their numbers in the clean stack. The near atoms' places count from the defect's centre, with z across the layers. Each is at its periodic image nearest that, so a bond may cross the cell's edge. An IAO charge is an atom's charge in our DFT code's intrinsic atomic orbitals. A distortion includes any shift of whole layers against each other, which so small a cell can exaggerate.", "the_site_in_the_clean_stack_in_HSE06": {"atoms": [{"atom": "Ga105", "bonds_angstrom": ["As 2.455", "As 2.455", "As 2.456", "As 2.456"], "bond_angles_degrees": [109.3, 109.5, 109.5, 109.5, 109.5, 109.5], "iao_charge": 0.09}]}, "band_edges_eV": {"HSE06": {"GaAs": {"valence": 0.0, "conduction": 1.25}, "Al₀.₂₅Ga₀.₇₅As": {"valence": -0.14, "conduction": 1.43}}, "HISS": {"GaAs": {"valence": 0.0, "conduction": 1.62}, "Al₀.₂₅Ga₀.₇₅As": {"valence": -0.15, "conduction": 1.8}}, "TASK": {"GaAs": {"valence": 0.0, "conduction": 1.56}, "Al₀.₂₅Ga₀.₇₅As": {"valence": -0.16, "conduction": 1.76}}, "r²SCAN": {"GaAs": {"valence": 0.0, "conduction": 0.85}, "Al₀.₂₅Ga₀.₇₅As": {"valence": -0.14, "conduction": 1.06}}, "G₀W₀ from HSE06, in the bulk crystal, on HSE06's scale, with no like correction to the defect's levels": {"known_error": "G₀W₀'s edges aren't shown to be better than the hybrids'. It has no vertex terms or vibrations, its gap of Si is 1.41 eV, or 26% over the 1.12 measured at room temperature, and a start from r²SCAN made seven crystals' gaps 6 to 15% narrower.", "GaAs": {"valence": -0.58, "conduction": 0.91}, "Al₀.₂₅Ga₀.₇₅As": {"valence": -0.73, "conduction": 1.12}}}, "lowest held charges as the Fermi level rises through the gap of GaAs": {"HSE06": ["+2", "+1", "0"], "HISS": ["+2", "+1", "0"], "TASK": ["+2", "+1", "0"], "r²SCAN": ["+2", "+1", "0"]}, "charge_transition_levels": [{"charges": "+2/+1", "eV": {"HSE06": 0.31, "HISS": 0.49, "TASK": 0.23, "r²SCAN": 0.05}, "against GaAs": {"in the gap": ["HSE06", "HISS", "TASK", "r²SCAN"]}, "in_HSE06": {"both_charges_can_be_the_lowest": true, "mass_weighted_distortion_angstrom_root_u": 1.9, "from the edges of GaAs, eV": {"over_valence": 0.31, "under_conduction": 0.94}, "from the edges of Al₀.₂₅Ga₀.₇₅As, eV": {"over_valence": 0.45, "under_conduction": 1.12}, "at the fixed atoms of charge +2": {"vertical_level_eV": 0.48, "relaxation_energy_eV": 0.17}, "at the fixed atoms of charge +1": {"vertical_level_eV": 0.15, "relaxation_energy_eV": 0.16}, "eV in a cell of twice the area": 0.34}}, {"charges": "+1/0", "eV": {"HSE06": 0.68, "HISS": 0.88, "TASK": 0.64, "r²SCAN": 0.43}, "against GaAs": {"in the gap": ["HSE06", "HISS", "TASK", "r²SCAN"]}, "in_HSE06": {"both_charges_can_be_the_lowest": true, "mass_weighted_distortion_angstrom_root_u": 1.6, "from the edges of GaAs, eV": {"over_valence": 0.68, "under_conduction": 0.57}, "from the edges of Al₀.₂₅Ga₀.₇₅As, eV": {"over_valence": 0.81, "under_conduction": 0.76}, "at the fixed atoms of charge +1": {"vertical_level_eV": 0.8, "relaxation_energy_eV": 0.12}, "at the fixed atoms of charge 0": {"vertical_level_eV": 0.55, "relaxation_energy_eV": 0.12}, "eV in a cell of twice the area": 0.72}}, {"charges": "0/−1", "eV": {"HSE06": 1.64, "HISS": 1.87, "TASK": 1.61, "r²SCAN": 1.41}, "against GaAs": {"over the conduction edge": ["HSE06", "HISS", "TASK", "r²SCAN"]}, "in_HSE06": {"both_charges_can_be_the_lowest": true, "mass_weighted_distortion_angstrom_root_u": 9.9, "note": "The two charges differ in their bonds, so the distortion and any relaxation energy include that rebonding, which may have a barrier.", "from the edges of GaAs, eV": {"over_valence": 1.64, "under_conduction": -0.39}, "from the edges of Al₀.₂₅Ga₀.₇₅As, eV": {"over_valence": 1.78, "under_conduction": -0.2}, "at the fixed atoms of charge −1": {"vertical_level_eV": 1.09, "relaxation_energy_eV": 0.55}, "eV in a cell of twice the area": 1.68}}], "U = E(q+1) + E(q−1) − 2E(q), in eV, by q": {"+1": {"HSE06": 0.36, "HISS": 0.39, "TASK": 0.41, "r²SCAN": 0.38}, "0": {"HSE06": 0.96, "HISS": 0.99, "TASK": 0.96, "r²SCAN": 0.98}, "−1": {"r²SCAN": -0.08}}, "charge_states": [{"charge": "+2", "formation_energy_eV": {"HSE06": 1.53, "HISS": 1.39, "r²SCAN": 1.93}, "in_HSE06": {"net_spin_moment_mu_B": 0, "atoms": [{"atom": "As193", "bonds_angstrom": {"As113": 2.472, "As119": 2.472, "As103": 2.474, "As97": 2.474}, "bond_angles_degrees": [108.8, 109.4, 109.4, 109.7, 109.7, 109.8], "iao_charge": 0.3}], "new_bonds_angstrom": {"As97–As193": 2.47, "As103–As193": 2.47, "As113–As193": 2.47, "As119–As193": 2.47}, "largest_move_of_a_host_atom_angstrom": {"within 5 Å": 0.07, "beyond": 0.04}, "localised_orbitals": [{"eV": 0.45, "spin": "both", "filling": 0.0, "share_on_the_near_atoms": 0.72, "largest_shares": {"As97": 0.13, "As103": 0.13, "As193": 0.12, "As113": 0.11}}], "included_correction_for_periodic_images_eV": 0.12, "near_atoms_angstrom": {"As193": [0.0, 0.0, 0.03], "As103": [-1.42, 1.42, -1.41], "As97": [1.42, -1.43, -1.41], "As113": [1.44, 1.42, 1.45], "As119": [-1.43, -1.43, 1.46], "Ga90": [0.06, 2.85, -2.84], "Ga95": [-2.85, -0.07, -2.84], "Ga93": [2.86, 0.06, -2.84], "Ga112": [-2.85, 2.85, 0.08], "Ga89": [-0.06, -2.86, -2.84], "Ga109": [2.85, -2.86, 0.08], "Ga110": [2.86, 2.86, -0.03], "Ga111": [-2.86, -2.87, -0.03], "Al122": [-0.05, 2.85, 2.89], "Al121": [0.05, -2.85, 2.89], "Ga127": [-2.85, 0.05, 2.91], "Ga125": [2.86, -0.06, 2.91]}}, "change of HSE06's formation energy in a cell of twice the area, eV": -0.01}, {"charge": "+1", "formation_energy_eV": {"HSE06": 1.84, "HISS": 1.88, "r²SCAN": 1.98}, "in_HSE06": {"net_spin_moment_mu_B": 1, "atoms": [{"atom": "As193", "bonds_angstrom": {"As119": 2.521, "As113": 2.521, "As97": 2.552, "As103": 2.555}, "bond_angles_degrees": [108.2, 109.3, 109.3, 109.5, 109.6, 110.9], "iao_charge": 0.22}], "new_bonds_angstrom": {"As97–As193": 2.55, "As103–As193": 2.56, "As113–As193": 2.52, "As119–As193": 2.52}, "largest_move_of_a_host_atom_angstrom": {"within 5 Å": 0.11, "beyond": 0.03}, "hirshfeld_spins": {"As103": 0.17, "As97": 0.17, "As113": 0.11, "As119": 0.11}, "hyperfine_couplings_MHz": [{"atom": "As193", "isotope": "As-75", "isotropic": 2772.8, "principal_values": [2758.3, 2778.0, 2782.1]}, {"atom": "As103", "isotope": "As-75", "isotropic": 243.1, "principal_values": [179.0, 180.8, 369.6]}, {"atom": "As97", "isotope": "As-75", "isotropic": 240.2, "principal_values": [176.7, 178.5, 365.3]}, {"atom": "As113", "isotope": "As-75", "isotropic": 78.4, "principal_values": [35.7, 37.1, 162.4]}], "localised_orbitals": [{"eV": 0.18, "spin": "up", "filling": 1.0, "share_on_the_near_atoms": 0.73, "largest_shares": {"As103": 0.15, "As97": 0.15, "As193": 0.11, "As113": 0.1}}, {"eV": 0.78, "spin": "down", "filling": 0.0, "share_on_the_near_atoms": 0.71, "largest_shares": {"As103": 0.14, "As97": 0.13, "As193": 0.11, "As113": 0.1}}], "included_correction_for_periodic_images_eV": 0.02, "near_atoms_angstrom": {"As193": [0.0, 0.0, 0.02], "As113": [1.45, 1.43, 1.5], "As119": [-1.45, -1.44, 1.49], "As103": [-1.49, 1.48, -1.43], "As97": [1.49, -1.49, -1.43], "Ga90": [0.02, 2.85, -2.84], "Ga110": [2.85, 2.84, 0.0], "Ga95": [-2.86, -0.02, -2.84], "Ga93": [2.86, 0.02, -2.84], "Ga89": [-0.02, -2.86, -2.84], "Ga111": [-2.85, -2.85, -0.01], "Al122": [-0.03, 2.84, 2.88], "Ga112": [-2.87, 2.87, 0.06], "Al121": [0.04, -2.85, 2.88], "Ga109": [2.87, -2.87, 0.06], "Ga127": [-2.85, 0.04, 2.9], "Ga125": [2.86, -0.04, 2.91]}}, "change of HSE06's formation energy in a cell of twice the area, eV": 0.02}, {"charge": "0", "formation_energy_eV": {"HSE06": 2.52, "HISS": 2.76, "r²SCAN": 2.41}, "in_HSE06": {"net_spin_moment_mu_B": 0, "atoms": [{"atom": "As193", "bonds_angstrom": {"As119": 2.563, "As113": 2.565, "As103": 2.609, "As97": 2.609}, "bond_angles_degrees": [106.7, 109.3, 109.4, 109.4, 109.5, 112.5], "iao_charge": 0.17}], "new_bonds_angstrom": {"As97–As193": 2.61, "As103–As193": 2.61, "As113–As193": 2.56, "As119–As193": 2.56}, "largest_move_of_a_host_atom_angstrom": {"within 5 Å": 0.18, "beyond": 0.04}, "localised_orbitals": [{"eV": 0.58, "spin": "both", "filling": 1.0, "share_on_the_near_atoms": 0.73, "largest_shares": {"As97": 0.15, "As103": 0.15, "As193": 0.11, "As113": 0.1}}], "included_correction_for_periodic_images_eV": 0.0, "near_atoms_angstrom": {"As193": [0.0, 0.0, 0.0], "As119": [-1.46, -1.45, 1.53], "As113": [1.46, 1.45, 1.53], "As103": [-1.53, 1.53, -1.45], "As97": [1.53, -1.54, -1.45], "Ga110": [2.83, 2.83, 0.02], "Ga111": [-2.84, -2.84, 0.02], "Ga93": [2.86, -0.02, -2.83], "Ga90": [-0.02, 2.86, -2.83], "Ga95": [-2.86, 0.01, -2.83], "Ga89": [0.01, -2.86, -2.83], "Al122": [-0.02, 2.85, 2.88], "Al121": [0.02, -2.85, 2.88], "Ga127": [-2.86, 0.02, 2.9], "Ga125": [2.86, -0.02, 2.9], "Ga112": [-2.88, 2.88, 0.03], "Ga109": [2.88, -2.88, 0.03]}}, "change of HSE06's formation energy in a cell of twice the area, eV": 0.07, "higher_forms_without_the_electronic_search": {"r²SCAN": [{"eV_higher": 0.38, "net_spin_moment_mu_B": 0, "new_bonds_angstrom": {"As103–As193": 2.46, "As113–As193": 2.45, "As119–As193": 2.46}}]}}, {"charge": "−1", "formation_energy_eV": {"HSE06": 4.16, "HISS": 4.63, "r²SCAN": 3.82}, "in_HSE06": {"net_spin_moment_mu_B": 1, "atoms": [{"atom": "As193", "bonds_angstrom": {"As113": 2.506, "As103": 2.513, "As97": 2.515}, "bond_angles_degrees": [118.5, 118.5, 121.0], "iao_charge": 0.04}], "new_bonds_angstrom": {"As97–As193": 2.52, "As103–As193": 2.51, "As113–As193": 2.51}, "largest_move_of_a_host_atom_angstrom": {"within 5 Å": 0.26, "beyond": 0.06}, "hirshfeld_spins": {"As193": 0.34, "As97": 0.09, "As103": 0.09, "As113": 0.08}, "hyperfine_couplings_MHz": [{"atom": "As193", "isotope": "As-75", "isotropic": 1087.8, "principal_values": [956.4, 959.4, 1347.6]}, {"atom": "As97", "isotope": "As-75", "isotropic": 131.2, "principal_values": [102.1, 103.3, 188.3]}, {"atom": "As103", "isotope": "As-75", "isotropic": 122.0, "principal_values": [94.4, 95.6, 176.0]}, {"atom": "As119", "isotope": "As-75", "isotropic": 123.7, "principal_values": [115.7, 116.1, 139.3]}], "localised_orbitals": [{"eV": 0.16, "spin": "up", "filling": 1.0, "share_on_the_near_atoms": 0.7, "largest_shares": {"As193": 0.21, "As119": 0.14, "As103": 0.08, "As97": 0.08}}, {"eV": 0.35, "spin": "down", "filling": 1.0, "share_on_the_near_atoms": 0.72, "largest_shares": {"As193": 0.2, "As103": 0.1, "As97": 0.1, "As119": 0.1}}, {"eV": 1.11, "spin": "up", "filling": 1.0, "share_on_the_near_atoms": 0.71, "largest_shares": {"As193": 0.24, "As97": 0.11, "As103": 0.1, "As113": 0.09}}], "included_correction_for_periodic_images_eV": 0.05, "near_atoms_angstrom": {"As193": [0.61, 0.6, -0.59], "As119": [-1.26, -1.26, 1.33], "As103": [-1.56, 1.53, -1.46], "As97": [1.53, -1.56, -1.47], "As113": [1.5, 1.5, 1.57], "Ga111": [-2.75, -2.76, 0.13], "Al121": [-0.09, -2.78, 2.8], "Ga127": [-2.78, -0.1, 2.82], "Ga90": [-0.03, 2.86, -2.82], "Ga95": [-2.88, -0.02, -2.81], "Ga93": [2.87, -0.03, -2.82], "Ga89": [-0.02, -2.88, -2.82], "Ga110": [2.86, 2.86, 0.06], "Al122": [-0.04, 2.84, 2.89], "Ga112": [-2.9, 2.85, 0.07], "Ga125": [2.84, -0.05, 2.91], "Ga109": [2.85, -2.9, 0.07]}}, "change of HSE06's formation energy in a cell of twice the area, eV": 0.11, "higher_forms_without_the_electronic_search": {"r²SCAN": [{"eV_higher": 0.05, "net_spin_moment_mu_B": 1, "new_bonds_angstrom": {"As97–As193": 2.55, "As113–As193": 2.52, "As119–As193": 2.5}}]}}], "HSE06's levels beyond that range, without the electronic search, eV": {"−1/−2": 1.63}, "agreement_of_the_functionals": {"formation_energies_of_one_sign": "4 of 4"}, "run_times": ["r²SCAN relaxation in our DFT code (192 atoms): 116 s on 16 vCPUs (AMD EPYC).", "search of the defect's forms with the learned potential PET-MAD, 2 runs (192 atoms): 65 to 128 s each on 16 vCPUs (AMD EPYC, Intel Xeon).", "r²SCAN single point with a search for lower states in our DFT code (192 atoms): 127 s on 32 vCPUs (AMD EPYC).", "r²SCAN rough single points on the proposed forms in our DFT code, 4 runs (192 atoms): 289 to 340 s each on 16 vCPUs (AMD EPYC 9755, Intel Xeon 6975P-C).", "r²SCAN relaxation in our DFT code, 31 runs (192 atoms): 12 to 33 s each on one H100.", "relaxations with a learned potential, and not DFT, 10 runs (192 atoms): 5 to 8 s each on one shared H100.", "r²SCAN single point with a search for lower states in our DFT code, 5 runs (192 atoms): 15 to 18 s each on one H100.", "HSE06 relaxation in our DFT code (192 atoms): 215 s on 32 vCPUs (AMD EPYC).", "HSE06 single point with a search for lower states in our DFT code, 10 runs (192 atoms): 55 to 63 s each on one H100.", "HSE06 relaxation in our DFT code, 10 runs (192 to 384 atoms): 19 to 180 s each on one H100.", "HISS single point with a search for lower states in our DFT code, 5 runs (192 atoms): 67 to 76 s each on one H100.", "TASK single point with a search for lower states in our DFT code, 4 runs (192 atoms): 15 to 21 s each on one H100.", "TASK single point with a search for lower states in our DFT code (192 atoms): 129 s on 32 vCPUs (AMD EPYC).", "HSE06 relaxation in our DFT code (384 atoms): 46 s on one H200."]}